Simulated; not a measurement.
{"formula": "Ti5NbSn2", "space_group": "I4/mmm", "property": "Bader charges", "method": {"name": "r²SCAN, with Bader's analysis of the density", "program": "our DFT code", "known_error": "In our tests on over 100 crystals, our DFT code's and VASP's mean charges of an element differed by 0.01 e in the median, and by about 0.3 e at most, in perchlorates, where our DFT code's match a calculation with all the electrons."}, "notes": ["Sites are numbered by element in the order of the structure's list, and are given only where an element's atoms differ by 0.05 e or more.", "A Bader charge is not an oxidation state: in a salt it's usually smaller, and in an alloy it also counts how the atoms share the space.", "Our own script averages the atoms' charges, and gives any maximum of the density on a bond between two like atoms of a non-metal or metalloid to those atoms.", "Electrons between the atoms, as in an electride, count as an atom's unless the density has a maximum there.", "The values leave out spin–orbit coupling.", "The remaining notes are on the crystal's structure and ground state.", "r²SCAN can give a metal moments that are too large, or that the real one lacks, and can choose the wrong order."], "caution": "The crystal's structure or ground state is in some doubt; see the notes after the results.", "values": {"mean_charges_e": {"Ti": 0.68, "Nb": -0.88, "Sn": -1.26}, "charges_of_unlike_sites_e": {"Ti1": 0.59, "Ti2": 0.7}, "mean_basin_volumes_Å3": {"Ti": 13.8, "Nb": 23.3, "Sn": 26.4}}, "structure": {"cell": {"a": 4.872, "c": 12.255}, "sites": [["Ti", "2a", 0, 0, 0], ["Ti", "8g", 0, 0.5, 0.1181], ["Nb", "2b", 0, 0, 0.5], ["Sn", "4e", 0, 0, 0.2501]], "relaxed_in": "r²SCAN", "starting_structure": "a calculated one from the Alexandria database"}, "ground_state": {"method": "r²SCAN", "program": "our DFT code", "energy_above_hull_meV_per_atom": 82, "magnetic_order": "antiferromagnetic"}, "notes_on_the_results": {"notes": ["The remaining notes are on the crystal's structure and ground state.", "Another structure of this formula, one from OQMD in space group P-4m2, lies 53 meV per atom below the crystal."]}, "run_times": {"this_property": ["Our DFT code, r²SCAN single point with Bader charges (16 atoms, 288 k-points, spin-polarised): 66 s on 16 vCPUs (Intel Xeon)."]}}